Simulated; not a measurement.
{"formula": "SrSiAs2", "space_group": "C2/c", "property": "refractive index and optical absorption", "method": {"name": "r²SCAN+rVV10 by independent particles, moved to HSE06's gap, without excitons, local fields, phonons or spin–orbit coupling", "program": "dft", "known_error": "In our tests on 54 crystals with direct gaps over 1.2 eV, it missed the refractive index measured below the gap by 3% on average, while Abbe numbers were about a quarter too high, and absorption near the edge was often only half the measured."}, "notes": ["The onsets share the error of HSE06's gap. In our tests on 150 semiconductors to which it gave 1 to 4 eV, HSE06 missed the measured gap by 0.3 eV on average, and was up to about 1 eV too narrow in ionic ones."], "caution": "Some of these results are doubtful; see the notes after them.", "structure": {"cell": {"a": 10.697, "b": 10.66, "c": 14.386, "beta": 100.5}, "sites": [["Sr", "8f", 0.0217, 0.174, 0.3927], ["Sr", "8f", 0.2064, 0.4505, 0.1181], ["Si", "8f", 0.1028, 0.1885, 0.659], ["Si", "8f", 0.1445, 0.4375, 0.8379], ["As", "4e", 0, 0.4192, 0.25], ["As", "4e", 0, 0.9435, 0.25], ["As", "8f", 0.0307, 0.3303, 0.9394], ["As", "8f", 0.1937, 0.049, 0.562], ["As", "8f", 0.2388, 0.1927, 0.2475]], "relaxed_in": "r²SCAN+rVV10", "starting_structure": "a calculated one from the Alexandria database"}, "values": {"refractive_index_at_long_wavelengths": 3.0, "electronic_permittivity": 8.97, "refractive_index_at_589_nm": 3.47, "refractive_index_at_589_nm_by_polarisation": {"perpendicular to the ab plane": 3.4, "along b": 3.5, "along a": 3.51}, "birefringence_at_long_wavelengths": 0.057, "birefringence_at_589_nm": 0.113, "abbe_number": null, "onset_of_direct_absorption_at_1_per_μm_eV": 1.97, "onset_above_band_gap_eV": 0.54, "onset_of_direct_absorption_at_10_per_μm_eV": 2.62, "direct_absorption_at_589_nm_per_μm": 1.5, "efficiency_of_an_ideal_solar_cell_0.5_μm_thick_by_direct_absorption_percent": 17.2}, "ground_state": {"method": "r²SCAN+rVV10", "program": "dft", "energy_above_hull_meV_per_atom": 17, "magnetic_order": "none"}, "notes_on_the_results": {"notes": ["Every transition is moved up by 0.35 eV, which makes the least direct gap 1.48 eV, as in HSE06. The band gap in HSE06 is 1.43 eV, and without phonons nothing is absorbed between the two.", "The transition across r²SCAN+rVV10's least direct gap, at Γ, is forbidden or nearly so: its Kane energy 2|p|²/m is under 0.01 eV. The first transition at that point whose mean Kane energy is 1 eV or more lies 1.26 eV higher.", "Direct absorption that is under 1 per μm, but can still matter in a thick piece, begins at the least direct gap of 1.48 eV.", "Some polarisation reaches 1 per μm at 1.89 eV, and at 2.01 eV all of them do, a spread of 0.11 eV. The first polarisation lies along b and the last at 31° from c, 90° apart.", "Up to 8 eV, the mean ε₂, smoothed by 0.1 eV, has a peak of 16 at 4.6 eV.", "Light of 589 nm lies above the direct gap, so the index there is the real part of a complex one, which we haven't tested and which can change fast with the wavelength. The mean index rises by 0.4549 from 656 to 486 nm, for an Abbe number of 5.4, which doesn't count, since the crystal absorbs at or near those wavelengths.", "Sunlight (AM1.5G) offers 31.6 mA/cm² above the band gap of 1.43 eV, of which a film 500 nm thick on a mirror, with no reflection at its front, absorbs 16.8 by direct transitions. With only the radiative loss of a perfect absorber with that gap, a film's efficiency would be 17.2%.", "The remaining notes are on the crystal's structure and ground state.", "At its size, the gap in r²SCAN+rVV10 is typically 20 to 40% too narrow, by our tests, and can be under half the real one."]}, "run_times": {"this_property": ["HSE06 single point with band energies (32 atoms, 16 k-points, bands at 4 k-points): 83 s on 32 vCPUs (Intel Xeon).", "r²SCAN+rVV10 single point with independent-particle optics (32 atoms, 24 k-points, 12-point k-mesh for the optics, 362 bands, k·p interpolation between the k-points): 2.1 min on 16 vCPUs (Intel Xeon).", "r²SCAN+rVV10 single point with independent-particle optics (32 atoms, 24 k-points, 1 k-point for the optics, 88 empty bands): 78 s on 16 vCPUs (Intel Xeon).", "Together these used 99 vCPU-minutes."]}}